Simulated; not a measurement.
{"material": "amorphous Ta₀.₉Si₀.₁O₂.₄₅ on Ge", "family": "amorphous insulators on silicon, germanium and other cubic channels", "design": {"channel": "Ge", "host": "Ta", "guest": "Si", "share": 0.1, "nitrogen": 0}, "what": "one periodic stack of amorphous Ta₀.₉Si₀.₁O₂.₄₅ and Ge(001), with two interfaces", "formula": "Ta32Ge88O104Si4", "method": "A stack is periodic, with two abrupt interfaces on Ge(001), and has no native oxide, interlayer, hydrogen or fixed charge. The insulator has just enough extra anions to take the electrons of the faces' cut bonds. The insulator was melted and quenched between the faces by the learned potential PET-MAD, with every mass set to 25 u, under restraints that keep the channel whole, its back bonds free of anions, the anions apart and the film unpolarised. Then r²SCAN relaxed it for up to about eight steps at one k-point, with the channel's inner planes held, and lined up the two sides by the potentials at their atoms. The insulator's edges are medians over 6 cells of the glass alone, which PET-MAD quenched and r²SCAN relaxed. They are from PBE0 with 1/ε∞ of exact exchange, in one snapshot of PET-MAD's zero-point and 300 K vibrations. The channel's edges are HSE06's at r²SCAN's lattice, with the valence edge raised as spin–orbit coupling raises r²SCAN's. The code is our DFT code, but for the channel's lattice and spin–orbit shift and the glass's ε∞, which are VASP's.", "check_against_measurements": {"summary": "This method failed its check, against internal photoemission from one group on 12 channels and photoemission from seven groups on silicon. Between channels, a change in the insulator's conduction edge over the channel's valence edge was 0.68 eV off (root mean square), where 0.5 was allowed and predicting no change gives 0.70. A change of insulator was 0.69 eV off for electrons, against 0.64, and 0.87 for holes, against 0.92. Without silica, both were about twice as far off as predicting no change. Against internal photoemission, the conduction edges of insulators other than silica lay 0.5 eV too low on silicon, on average, and 0.5 eV too high on germanium. Barriers for holes were 0.7 eV too high on average, and Al₂O₃'s and HfO₂'s on silicon 0.9 to 2.3 eV too high. Nine of the alloy channels weren't compared, SiGe among them. The channel's gap, which the barrier for electrons subtracts, is unchecked, as are the density, the permittivity and the bonds.", "properties": {}}, "caveats": ["The potential feels no long-range field, and it sets where the ions near the interface end up, and so the interface's dipole. Melting eight pairs again in r²SCAN moved their mean barriers by up to 0.7 eV, and the standard errors leave that out.", "A stack has a gap if r²SCAN gives it over 0.3 eV at its one k-point. The others are averaged in, and the mean is unsound if they are the majority.", "By our own rule, a cell is partly crystallised if its cations' strongest Bragg peak is over half a perfect crystal's. Glassy ones have 0.15 to 0.4 of it, and some lie between.", "The hybrid's gaps of these glasses can miss those of real films by about 2 eV either way. Silica's is 9.9 eV against a measured 8.9 (Afanas'ev and Stesmans, 2000)."], "this_stack": {"electron_barrier_ev": 2.266, "hole_barrier_ev": 2.905, "r2scan_gap_at_one_k_point_ev": 0.886}, "mean_of_all_stacks": {"electron_barrier_ev": 1.651, "hole_barrier_ev": 3.52, "percent_with_a_gap": 100.0}, "partly_crystallised": false, "strongest_bragg_peak_of_the_cations": 0.232, "mean_atom_of_the_channel_faces": {"bonds_to_insulator_anions": 2.062, "bonds_to_insulator_cations": 0.0, "bonds_along_the_face": 0.0, "share_with_under_four_bonds": 0.0}, "largest_force_left_ev_angstrom": 0.119, "quench_ps": 13.8, "structure_from_learned_potential": {"lattice_angstrom": [[11.361, 0.0, 0.0], [0.0, 11.361, 0.0], [0.0, 0.0, 33.308]], "sites_fractional": [["Ge", 0.9851, 0.9746, 0.4292], ["Ge", 0.2525, 0.2654, 0.424], ["Ge", 0.0185, 0.5128, 0.4305], ["Ge", 0.2221, 0.7237, 0.4222], ["Ge", 0.5313, 0.0142, 0.4194], ["Ge", 0.7295, 0.2246, 0.4258], ["Ge", 0.4757, 0.4596, 0.4313], ["Ge", 0.7738, 0.773, 0.4229], ["Ge", 0.1209, 0.3806, 0.3828], ["Ge", 0.3729, 0.1226, 0.385], ["Ge", 0.1191, 0.8696, 0.3824], ["Ge", 0.3807, 0.6182, 0.3874], ["Ge", 0.6199, 0.3671, 0.3848], ["Ge", 0.8795, 0.122, 0.3861], ["Ge", 0.6385, 0.8781, 0.3782], ["Ge", 0.8776, 0.6197, 0.3859], ["Ge", 0.999, 0.2501, 0.3425], ["Ge", 0.2482, 0.9979, 0.3424], ["Ge", 0.995, 0.7451, 0.3407], ["Ge", 0.2532, 0.5016, 0.3417], ["Ge", 0.4954, 0.2472, 0.3411], ["Ge", 0.7594, 0.0058, 0.3391], ["Ge", 0.501, 0.7483, 0.3428], ["Ge", 0.7476, 0.4978, 0.3436], ["Ge", 0.125, 0.125, 0.2984], ["Ge", 0.375, 0.375, 0.2984], ["Ge", 0.125, 0.625, 0.2984], ["Ge", 0.375, 0.875, 0.2984], ["Ge", 0.625, 0.125, 0.2984], ["Ge", 0.875, 0.375, 0.2984], ["Ge", 0.625, 0.625, 0.2984], ["Ge", 0.875, 0.875, 0.2984], ["Ge", 0.0, 0.0, 0.2558], ["Ge", 0.25, 0.25, 0.2558], ["Ge", 0.0, 0.5, 0.2558], ["Ge", 0.25, 0.75, 0.2558], ["Ge", 0.5, 0.0, 0.2558], ["Ge", 0.75, 0.25, 0.2558], ["Ge", 0.5, 0.5, 0.2558], ["Ge", 0.75, 0.75, 0.2558], ["Ge", 0.125, 0.375, 0.2132], ["Ge", 0.375, 0.125, 0.2132], ["Ge", 0.125, 0.875, 0.2132], ["Ge", 0.375, 0.625, 0.2132], ["Ge", 0.625, 0.375, 0.2132], ["Ge", 0.875, 0.125, 0.2132], ["Ge", 0.625, 0.875, 0.2132], ["Ge", 0.875, 0.625, 0.2132], ["Ge", 0.0, 0.25, 0.1705], ["Ge", 0.25, 0.0, 0.1705], ["Ge", 0.0, 0.75, 0.1705], ["Ge", 0.25, 0.5, 0.1705], ["Ge", 0.5, 0.25, 0.1705], ["Ge", 0.75, 0.0, 0.1705], ["Ge", 0.5, 0.75, 0.1705], ["Ge", 0.75, 0.5, 0.1705], ["Ge", 0.125, 0.125, 0.1279], ["Ge", 0.375, 0.375, 0.1279], ["Ge", 0.125, 0.625, 0.1279], ["Ge", 0.375, 0.875, 0.1279], ["Ge", 0.625, 0.125, 0.1279], ["Ge", 0.875, 0.375, 0.1279], ["Ge", 0.625, 0.625, 0.1279], ["Ge", 0.875, 0.875, 0.1279], ["Ge", 0.0055, 0.9935, 0.0852], ["Ge", 0.2496, 0.2474, 0.086], ["Ge", 0.0007, 0.5032, 0.0846], ["Ge", 0.2533, 0.7447, 0.0833], ["Ge", 0.5002, 0.0024, 0.0845], ["Ge", 0.7455, 0.2498, 0.0859], ["Ge", 0.5038, 0.5, 0.0826], ["Ge", 0.7445, 0.7535, 0.0837], ["Ge", 0.1251, 0.3703, 0.0447], ["Ge", 0.3666, 0.1183, 0.0425], ["Ge", 0.1197, 0.8591, 0.0404], ["Ge", 0.3824, 0.6275, 0.0382], ["Ge", 0.6253, 0.3677, 0.0397], ["Ge", 0.871, 0.1188, 0.0485], ["Ge", 0.6231, 0.8849, 0.0398], ["Ge", 0.8684, 0.6245, 0.0427], ["Ge", 0.9913, 0.2411, 0.0076], ["Ge", 0.2513, 0.9775, 0.9987], ["Ge", 0.9653, 0.7644, 0.997], ["Ge", 0.2643, 0.4782, 0.0022], ["Ge", 0.4692, 0.262, 0.0004], ["Ge", 0.7744, 0.9933, 0.9996], ["Ge", 0.4866, 0.7814, 0.995], ["Ge", 0.7854, 0.4667, 0.0021], ["Ta", 0.8803, 0.6994, 0.7901], ["O", 0.7819, 0.7777, 0.6719], ["O", 0.1989, 0.5327, 0.9584], ["O", 0.9565, 0.3426, 0.6421], ["O", 0.0399, 0.0786, 0.5662], ["Ta", 0.0361, 0.9605, 0.612], ["O", 0.2421, 0.728, 0.9153], ["O", 0.4163, 0.9834, 0.6671], ["Ta", 0.8015, 0.4902, 0.7322], ["O", 0.8794, 0.8888, 0.9834], ["Ta", 0.2662, 0.9293, 0.6853], ["O", 0.2356, 0.2274, 0.9366], ["Ta", 0.6188, 0.754, 0.897], ["O", 0.1488, 0.4714, 0.8039], ["O", 0.4471, 0.1113, 0.5826], ["O", 0.751, 0.071, 0.954], ["O", 0.63, 0.9211, 0.8661], ["O", 0.7484, 0.5203, 0.9545], ["O", 0.3009, 0.7771, 0.5381], ["O", 0.8766, 0.8734, 0.4449], ["Ta", 0.8568, 0.3851, 0.5114], ["O", 0.6632, 0.4408, 0.7065], ["Si", 0.399, 0.1153, 0.5372], ["Ta", 0.3023, 0.5222, 0.8019], ["O", 0.241, 0.0881, 0.7047], ["O", 0.4619, 0.2274, 0.5151], ["O", 0.3147, 0.5891, 0.8515], ["O", 0.4316, 0.9894, 0.5177], ["O", 0.4372, 0.0051, 0.9047], ["O", 0.1554, 0.8673, 0.5901], ["O", 0.516, 0.3923, 0.9127], ["O", 0.4037, 0.2005, 0.867], ["O", 0.7429, 0.2951, 0.9352], ["O", 0.4847, 0.4293, 0.6534], ["O", 0.7627, 0.23, 0.6863], ["Ta", 0.9994, 0.2477, 0.5905], ["O", 0.5825, 0.7644, 0.9541], ["O", 0.6073, 0.7178, 0.8376], ["Ta", 0.59, 0.3192, 0.6762], ["O", 0.3805, 0.6239, 0.6009], ["O", 0.1446, 0.2895, 0.5908], ["O", 0.4317, 0.884, 0.5969], ["O", 0.7268, 0.4016, 0.8595], ["O", 0.1723, 0.0064, 0.7815], ["O", 0.2575, 0.7938, 0.805], ["O", 0.2957, 0.8448, 0.7315], ["Ta", 0.3254, 0.8784, 0.9076], ["O", 0.6217, 0.5913, 0.8975], ["O", 0.8637, 0.5199, 0.679], ["O", 0.0393, 0.0196, 0.4781], ["O", 0.652, 0.9302, 0.6197], ["Ta", 0.5263, 0.072, 0.861], ["O", 0.9844, 0.9975, 0.823], ["O", 0.6892, 0.4186, 0.6255], ["O", 0.7237, 0.7653, 0.5522], ["O", 0.0591, 0.575, 0.8861], ["O", 0.6398, 0.1841, 0.8646], ["Ta", 0.0249, 0.376, 0.7793], ["O", 0.4671, 0.3869, 0.5771], ["O", 0.2705, 0.8083, 0.4625], ["O", 0.7095, 0.7058, 0.4639], ["O", 0.1085, 0.9462, 0.663], ["Ta", 0.1156, 0.1246, 0.935], ["O", 0.3674, 0.8705, 0.974], ["O", 0.3374, 0.6308, 0.7615], ["O", 0.9547, 0.1936, 0.9508], ["O", 0.4043, 0.4022, 0.7869], ["O", 0.9081, 0.3756, 0.9956], ["Ta", 0.9236, 0.2258, 0.6859], ["Ta", 0.3117, 0.7807, 0.5954], ["Si", 0.3497, 0.7739, 0.7692], ["O", 0.4795, 0.8995, 0.4488], ["Si", 0.8189, 0.1773, 0.9303], ["O", 0.993, 0.7113, 0.9486], ["O", 0.0773, 0.2101, 0.8], ["O", 0.536, 0.4663, 0.4806], ["Ta", 0.6127, 0.856, 0.8099], ["O", 0.57, 0.1701, 0.6474], ["O", 0.5124, 0.7218, 0.5055], ["Ta", 0.9444, 0.7111, 0.8931], ["O", 0.1675, 0.2194, 0.4662], ["O", 0.0307, 0.8228, 0.8692], ["O", 0.2028, 0.9789, 0.9447], ["O", 0.2321, 0.9315, 0.8647], ["O", 0.9846, 0.2507, 0.5254], ["O", 0.6997, 0.3228, 0.5349], ["O", 0.4483, 0.7842, 0.8897], ["O", 0.9015, 0.8757, 0.6076], ["O", 0.0143, 0.1376, 0.721], ["Ta", 0.716, 0.2846, 0.817], ["Ta", 0.5191, 0.0239, 0.625], ["O", 0.7899, 0.7693, 0.9031], ["O", 0.5642, 0.2467, 0.7947], ["Ta", 0.179, 0.1563, 0.7517], ["Ta", 0.841, 0.477, 0.6248], ["Ta", 0.3824, 0.2897, 0.9124], ["O", 0.3365, 0.1912, 0.7712], ["O", 0.5918, 0.5414, 0.5529], ["Ta", 0.2135, 0.5695, 0.9029], ["O", 0.3556, 0.3664, 0.444], ["O", 0.4872, 0.8044, 0.7747], ["Ta", 0.1247, 0.8939, 0.8196], ["Ta", 0.518, 0.5336, 0.6085], ["O", 0.2556, 0.12, 0.5328], ["O", 0.1239, 0.6211, 0.4448], ["O", 0.1065, 0.1194, 0.9951], ["O", 0.6265, 0.1181, 0.4446], ["O", 0.7685, 0.835, 0.7921], ["O", 0.4748, 0.1989, 0.9525], ["O", 0.2766, 0.7933, 0.6518], ["Ta", 0.7505, 0.7787, 0.6213], ["O", 0.4943, 0.279, 0.7208], ["O", 0.8525, 0.1494, 0.8846], ["O", 0.7898, 0.533, 0.5126], ["O", 0.7996, 0.2965, 0.4658], ["O", 0.9694, 0.1275, 0.6355], ["Ta", 0.6721, 0.435, 0.9105], ["Ta", 0.6693, 0.66, 0.5179], ["O", 0.9461, 0.5358, 0.7716], ["O", 0.3729, 0.3794, 0.9819], ["O", 0.2825, 0.4138, 0.8953], ["Ta", 0.9511, 0.1499, 0.837], ["Ta", 0.5457, 0.3695, 0.5292], ["O", 0.7676, 0.6427, 0.7499], ["Ta", 0.4007, 0.8374, 0.4969], ["O", 0.0218, 0.7823, 0.7876], ["O", 0.9011, 0.3928, 0.5723], ["O", 0.8723, 0.6479, 0.8421], ["O", 0.6135, 0.6613, 0.6233], ["O", 0.8431, 0.6275, 0.6057], ["O", 0.8036, 0.1482, 0.8054], ["Si", 0.4501, 0.2751, 0.7676], ["O", 0.0742, 0.1376, 0.8815], ["O", 0.7386, 0.3958, 0.7767], ["O", 0.9188, 0.3284, 0.822], ["O", 0.9256, 0.3515, 0.7299], ["O", 0.9786, 0.4479, 0.4763], ["Ta", 0.1034, 0.1375, 0.5107], ["O", 0.149, 0.3232, 0.7428], ["O", 0.52, 0.0084, 0.8094]]}, "structure_after_r2scan": {"lattice_angstrom": [[11.361, 0.0, 0.0], [0.0, 11.361, 0.0], [0.0, 0.0, 33.308]], "sites_fractional": [["Ge", 0.9835, 0.9745, 0.4286], ["Ge", 0.2549, 0.2693, 0.4231], ["Ge", 0.0226, 0.5189, 0.4301], ["Ge", 0.2244, 0.7247, 0.4194], ["Ge", 0.5385, 0.0167, 0.4212], ["Ge", 0.7322, 0.2288, 0.4247], ["Ge", 0.4761, 0.4624, 0.4293], ["Ge", 0.7714, 0.7767, 0.4221], ["Ge", 0.1214, 0.3823, 0.3827], ["Ge", 0.374, 0.1201, 0.3875], ["Ge", 0.1177, 0.8705, 0.3818], ["Ge", 0.3824, 0.6194, 0.3864], ["Ge", 0.6201, 0.3682, 0.3841], ["Ge", 0.8815, 0.124, 0.3861], ["Ge", 0.6376, 0.8819, 0.3776], ["Ge", 0.8768, 0.6224, 0.3867], ["Ge", 0.0002, 0.2512, 0.3416], ["Ge", 0.2492, 0.9991, 0.3423], ["Ge", 0.9939, 0.745, 0.3402], ["Ge", 0.2539, 0.502, 0.341], ["Ge", 0.4943, 0.2452, 0.3414], ["Ge", 0.7612, 0.0074, 0.3386], ["Ge", 0.5019, 0.7499, 0.3418], ["Ge", 0.7487, 0.499, 0.3429], ["Ge", 0.125, 0.125, 0.2984], ["Ge", 0.375, 0.375, 0.2984], ["Ge", 0.125, 0.625, 0.2984], ["Ge", 0.375, 0.875, 0.2984], ["Ge", 0.625, 0.125, 0.2984], ["Ge", 0.875, 0.375, 0.2984], ["Ge", 0.625, 0.625, 0.2984], ["Ge", 0.875, 0.875, 0.2984], ["Ge", 0.0, 0.0, 0.2558], ["Ge", 0.25, 0.25, 0.2558], ["Ge", 0.0, 0.5, 0.2558], ["Ge", 0.25, 0.75, 0.2558], ["Ge", 0.5, 0.0, 0.2558], ["Ge", 0.75, 0.25, 0.2558], ["Ge", 0.5, 0.5, 0.2558], ["Ge", 0.75, 0.75, 0.2558], ["Ge", 0.125, 0.375, 0.2132], ["Ge", 0.375, 0.125, 0.2132], ["Ge", 0.125, 0.875, 0.2132], ["Ge", 0.375, 0.625, 0.2132], ["Ge", 0.625, 0.375, 0.2132], ["Ge", 0.875, 0.125, 0.2132], ["Ge", 0.625, 0.875, 0.2132], ["Ge", 0.875, 0.625, 0.2132], ["Ge", 0.0, 0.25, 0.1705], ["Ge", 0.25, 0.0, 0.1705], ["Ge", 0.0, 0.75, 0.1705], ["Ge", 0.25, 0.5, 0.1705], ["Ge", 0.5, 0.25, 0.1705], ["Ge", 0.75, 0.0, 0.1705], ["Ge", 0.5, 0.75, 0.1705], ["Ge", 0.75, 0.5, 0.1705], ["Ge", 0.125, 0.125, 0.1279], ["Ge", 0.375, 0.375, 0.1279], ["Ge", 0.125, 0.625, 0.1279], ["Ge", 0.375, 0.875, 0.1279], ["Ge", 0.625, 0.125, 0.1279], ["Ge", 0.875, 0.375, 0.1279], ["Ge", 0.625, 0.625, 0.1279], ["Ge", 0.875, 0.875, 0.1279], ["Ge", 0.0045, 0.9941, 0.0859], ["Ge", 0.2484, 0.2492, 0.0863], ["Ge", 0.9998, 0.5039, 0.0848], ["Ge", 0.2537, 0.746, 0.0837], ["Ge", 0.4983, 0.0037, 0.0849], ["Ge", 0.7438, 0.2524, 0.0864], ["Ge", 0.5021, 0.5025, 0.0831], ["Ge", 0.7423, 0.7565, 0.0843], ["Ge", 0.127, 0.3746, 0.0441], ["Ge", 0.3658, 0.1214, 0.0427], ["Ge", 0.1183, 0.8594, 0.0412], ["Ge", 0.3845, 0.6328, 0.0381], ["Ge", 0.6238, 0.3721, 0.04], ["Ge", 0.8722, 0.1232, 0.0495], ["Ge", 0.6215, 0.8884, 0.0395], ["Ge", 0.8672, 0.6289, 0.0437], ["Ge", 0.986, 0.2516, 0.0087], ["Ge", 0.2257, 0.0015, 0.002], ["Ge", 0.9633, 0.7684, 0.9984], ["Ge", 0.2666, 0.4845, 0.0033], ["Ge", 0.4689, 0.2653, 0.0021], ["Ge", 0.7754, 0.9984, 0.0013], ["Ge", 0.4857, 0.7883, 0.9937], ["Ge", 0.7803, 0.4756, 0.003], ["Ta", 0.8761, 0.7021, 0.791], ["O", 0.7642, 0.7818, 0.6708], ["O", 0.1958, 0.5398, 0.9605], ["O", 0.9473, 0.347, 0.6423], ["O", 0.035, 0.0874, 0.5661], ["Ta", 0.025, 0.9668, 0.6105], ["O", 0.2338, 0.733, 0.9152], ["O", 0.4047, 0.9895, 0.6642], ["Ta", 0.7939, 0.4947, 0.7317], ["O", 0.882, 0.896, 0.9855], ["Ta", 0.2574, 0.9313, 0.683], ["O", 0.2352, 0.2335, 0.9398], ["Ta", 0.6159, 0.7605, 0.8967], ["O", 0.1426, 0.4761, 0.8029], ["O", 0.4475, 0.1194, 0.5794], ["O", 0.7556, 0.0787, 0.9559], ["O", 0.6213, 0.9243, 0.8655], ["O", 0.7511, 0.528, 0.9546], ["O", 0.29, 0.7882, 0.5343], ["O", 0.8733, 0.8764, 0.4449], ["Ta", 0.8555, 0.3921, 0.5102], ["O", 0.6549, 0.448, 0.7057], ["Si", 0.392, 0.1277, 0.5349], ["Ta", 0.2959, 0.527, 0.8022], ["O", 0.2333, 0.0891, 0.7046], ["O", 0.4575, 0.2373, 0.5125], ["O", 0.303, 0.5918, 0.8522], ["O", 0.4111, 0.0029, 0.5133], ["O", 0.4303, 0.0103, 0.9029], ["O", 0.1431, 0.8722, 0.5882], ["O", 0.517, 0.402, 0.9166], ["O", 0.4025, 0.2121, 0.8688], ["O", 0.7448, 0.3031, 0.9369], ["O", 0.4761, 0.4367, 0.6523], ["O", 0.7539, 0.2346, 0.6866], ["Ta", 0.9954, 0.2549, 0.5902], ["O", 0.5872, 0.7649, 0.9544], ["O", 0.5909, 0.7228, 0.8377], ["Ta", 0.5815, 0.3267, 0.6754], ["O", 0.3702, 0.63, 0.5972], ["O", 0.1387, 0.2995, 0.5935], ["O", 0.4185, 0.8937, 0.5938], ["O", 0.7206, 0.4009, 0.8597], ["O", 0.1662, 0.0125, 0.7825], ["O", 0.256, 0.8033, 0.805], ["O", 0.2863, 0.8461, 0.7294], ["Ta", 0.3224, 0.8826, 0.9112], ["O", 0.6297, 0.5972, 0.8959], ["O", 0.855, 0.5259, 0.6786], ["O", 0.0395, 0.024, 0.477], ["O", 0.6411, 0.9353, 0.618], ["Ta", 0.519, 0.079, 0.8596], ["O", 0.9834, 0.0046, 0.826], ["O", 0.6836, 0.4225, 0.6259], ["O", 0.7183, 0.7704, 0.551], ["O", 0.0498, 0.5739, 0.8887], ["O", 0.639, 0.1825, 0.8654], ["Ta", 0.0194, 0.3801, 0.7782], ["O", 0.4628, 0.3917, 0.5754], ["O", 0.286, 0.8193, 0.4556], ["O", 0.703, 0.7105, 0.4629], ["O", 0.1, 0.9515, 0.6611], ["Ta", 0.1149, 0.1328, 0.9345], ["O", 0.3671, 0.8719, 0.9725], ["O", 0.3275, 0.6358, 0.7615], ["O", 0.9575, 0.2045, 0.9529], ["O", 0.4, 0.4077, 0.7876], ["O", 0.9039, 0.3845, 0.9991], ["Ta", 0.9148, 0.2292, 0.6853], ["Ta", 0.3001, 0.7884, 0.5916], ["Si", 0.3421, 0.7789, 0.7677], ["O", 0.5117, 0.9015, 0.4543], ["Si", 0.82, 0.1854, 0.9319], ["O", 0.9868, 0.7154, 0.9498], ["O", 0.0728, 0.2169, 0.7998], ["O", 0.5367, 0.4732, 0.4788], ["Ta", 0.6044, 0.8588, 0.809], ["O", 0.5603, 0.1761, 0.6472], ["O", 0.5049, 0.7236, 0.5077], ["Ta", 0.938, 0.714, 0.8941], ["O", 0.1663, 0.2256, 0.4652], ["O", 0.0263, 0.823, 0.87], ["O", 0.1995, 0.9865, 0.9458], ["O", 0.2234, 0.9353, 0.8671], ["O", 0.9848, 0.2594, 0.5251], ["O", 0.698, 0.327, 0.5333], ["O", 0.4444, 0.7857, 0.8943], ["O", 0.8901, 0.8815, 0.6075], ["O", 0.0072, 0.1436, 0.7207], ["Ta", 0.7109, 0.2876, 0.8169], ["Ta", 0.5101, 0.0313, 0.6229], ["O", 0.7866, 0.7808, 0.903], ["O", 0.5554, 0.2465, 0.7964], ["Ta", 0.1735, 0.1579, 0.7512], ["Ta", 0.8343, 0.4819, 0.6242], ["Ta", 0.383, 0.2978, 0.9152], ["O", 0.3305, 0.1968, 0.7706], ["O", 0.5897, 0.544, 0.5521], ["Ta", 0.2056, 0.5749, 0.9044], ["O", 0.353, 0.3751, 0.443], ["O", 0.4803, 0.8086, 0.7725], ["Ta", 0.1222, 0.899, 0.8216], ["Ta", 0.5059, 0.539, 0.6062], ["O", 0.2488, 0.1407, 0.5347], ["O", 0.1292, 0.6257, 0.445], ["O", 0.1053, 0.1144, 0.996], ["O", 0.6315, 0.1237, 0.4451], ["O", 0.7622, 0.8363, 0.7931], ["O", 0.4757, 0.2028, 0.954], ["O", 0.269, 0.7979, 0.6487], ["Ta", 0.739, 0.7828, 0.6198], ["O", 0.4896, 0.2877, 0.7214], ["O", 0.8549, 0.1563, 0.8866], ["O", 0.7863, 0.5384, 0.5116], ["O", 0.8015, 0.3031, 0.4647], ["O", 0.9593, 0.1325, 0.6348], ["Ta", 0.6723, 0.4422, 0.9112], ["Ta", 0.6642, 0.6651, 0.5166], ["O", 0.9398, 0.5399, 0.7714], ["O", 0.3728, 0.3826, 0.9831], ["O", 0.2839, 0.4218, 0.8989], ["Ta", 0.9493, 0.1583, 0.8376], ["Ta", 0.5452, 0.377, 0.5274], ["O", 0.7614, 0.6457, 0.7506], ["Ta", 0.4008, 0.8445, 0.4952], ["O", 0.0164, 0.787, 0.7894], ["O", 0.8965, 0.399, 0.572], ["O", 0.8667, 0.6505, 0.8429], ["O", 0.6021, 0.6668, 0.6209], ["O", 0.834, 0.6333, 0.6056], ["O", 0.8009, 0.1516, 0.8066], ["Si", 0.4445, 0.2811, 0.768], ["O", 0.0767, 0.1531, 0.8815], ["O", 0.7297, 0.3962, 0.7757], ["O", 0.9127, 0.3338, 0.8217], ["O", 0.9179, 0.3571, 0.7294], ["O", 0.9788, 0.4562, 0.4762], ["Ta", 0.1003, 0.1451, 0.5092], ["O", 0.1421, 0.3256, 0.7421], ["O", 0.5137, 0.0113, 0.8085]]}, "definitions": "The barrier for holes is the channel's valence edge less the insulator's, and that for electrons is the insulator's conduction edge less the channel's. By our own rule, the glass's valence edge passes over one filled level for every 20 anions, which in oxides usually puts it 0.2 to 0.7 eV under the highest, and with nitrogen can put it further. Its conduction edge passes over up to as many empty levels that are spread over fewer than ten atoms.", "run_times": ["r²SCAN and HSE06 on the channel's crystal in our DFT code (8 atoms): 44 s on 16 vCPUs (Intel Xeon).", "melt, quench and vibrations of the glass with PET-MAD, 6 runs (100 atoms): 1,555 to 1,980 s each on 4 vCPUs (AMD EPYC).", "r²SCAN relaxation of the glass in our DFT code, 6 runs (100 atoms): 198 to 371 s each on 16 vCPUs (AMD EPYC, Intel Xeon).", "levels of the glass in our DFT code, once with HSE06 and twice with dielectric-dependent PBE0, 6 runs (100 atoms): 230 to 503 s each on 16 vCPUs (AMD EPYC, Intel Xeon).", "melt and quench of the insulator on the channel with PET-MAD, 10 runs (228 atoms): 847 to 4,644 s each on 16 vCPUs (AMD EPYC, Intel Xeon).", "r²SCAN relaxation of the stack in our DFT code, 10 runs (228 atoms): 261 to 422 s each on 16 vCPUs (AMD EPYC, Intel Xeon)."]}